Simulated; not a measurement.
{"material": "perovskite SrTiO₃ with 1 Hf for Ti in 8 formula units, stress-free", "wanted": "its permittivity, soft modes and gap, as a capacitor's dielectric", "series": ["perovskite SrTiO₃ with 1 M for Ti in 8 formula units, stress-free: M changes", "perovskite SrTiO₃ with n times 1 Hf for Ti, in the lowest arrangement found, stress-free: the share changes", "perovskite SrTiO₃ with n times 1 Hf for Ti, with its cations in a quasi-random order, stress-free: the share changes", "perovskite ATiO₃ with 1 Hf for Ti in 8 formula units, stress-free: A changes"], "method": "Plane-wave PAW DFT in VASP 6.6.1 (a patched build, r10), at 0 K and without spin, in a neutral periodic cell, Sr₈Ti₇HfO₂₄. It has a cutoff of 600 eV, mostly the GW potentials, a correction for Pulay stress, and 8 k-points, moved a quarter of a step off Γ. The learned potential PET-MAD searched for distortions from 34 shaken starts, and PBEsol relaxed its lowest 2 minima and went on from the lowest. Each functional relaxed the atoms and the lattice itself, and went on downhill wherever a vibration at Γ was unstable, alone or with a strain, whose stiffness was taken from the learned potential. So only distortions with this cell's period were tried. Force constants are by central differences: along all 117 directions in PBEsol, and along the soft and polar ones (17 in r²SCAN+rVV10 and 20 in the LDA) in the others, with PBEsol's between the rest. Optical permittivities and Born charges are by perturbation theory, which VASP doesn't have for meta-GGAs. So each permittivity that is labelled r²SCAN+rVV10 has that functional's structure and forces, but PBEsol's optical part and Born charges on that structure. For fields of 1 MV/cm, the atoms are relaxed at fixed strain under the field's forces on their zero-field Born charges, with the symmetry that the field leaves. Gaps are on a finer mesh through Γ. A hybrid's is for the r²SCAN+rVV10 structure, as PBEsol's gap there plus the hybrid's change from it on a coarse mesh. The dielectric-dependent hybrid is PBE0 with its share of exact exchange set to 1 over PBEsol's mean optical permittivity there.", "definitions": "Permittivities are relative and at fixed strain, for one domain with classical ions at 0 K, and have no part from moving walls, hopping defects or carriers. a, b and c are the conventional axes of the ideal perovskite structure, as this cell deforms them. Where it shears them, values along a, b and c are along the three perpendicular directions that lie nearest to them. A mean is a third of the trace. A numerical range is for every force constant being 0.1 eV/Å² stiffer or softer, and a permittivity is given as over a value where a direction that carries a dipole is too flat to resolve. The permittivity between two fields is the change in electric displacement over the change in field, each applied to the relaxed cell. An axis's soft mode is the lowest transverse vibration that gives at least a tenth of the ions' permittivity along it, or else the one that gives most. Where several give about a tenth, a slight change in the forces can change which that is. A negative frequency is an imaginary one. A polar distortion is one that allows a polarisation which the ions on their ideal sites wouldn't, and may be only a dopant's off-centring. Shifts are from the nearest ideal sites, less the anions' mean shift. Their polarisation has no part from the electrons, and includes that of the atoms that move around a dopant or vacancy, which isn't ferroelectricity. Space groups hold within 0.012 Å, and coordinations are Hoppe's effective ones. A cell's framework is the bonds of the cations on Ti's sites, up to 1.3 times each one's mean length. The cell counts as its phase while it keeps most of the ideal framework's bonds, gains few others, and keeps roughly its shape, so it may be tilted, distorted, or rebuilt around a dopant.", "known_errors": ["Against measurements, where the first method is judged by marks that were set beforehand. In these checks alone, a cell with any polar distortion counts as having a 1/ε of 0, since none of the measured crystals is ferroelectric.", "1/ε of titanates and KTaO₃ at room temperature, in r²SCAN+rVV10, PBEsol and the LDA: 5 values are off by a mean 46%, 61% and 32%, or with signs −43%, −61% and −12% (mark 20%). That misses. Scored again afterwards, with each polar cell's own permittivity: 5 values are off by a mean 36%, 42% and 32%, or with signs −33%, −41% and −12%.", "1/ε of rutile, titanates and BaZrO₃ under 50 K, in r²SCAN+rVV10, PBEsol and the LDA: 6 values are off by a mean 32%, 49% and 31%, or with signs −27%, −49% and −2.7% (mark 20%). That misses.", "1/ε between undoped oxides or their axes, in r²SCAN+rVV10, PBEsol and the LDA: 20 changes are off by 23%, 24% and 26% of their mean size (mark 50%); the sign is right in 20, 20 and 20 of 20 (mark 80%). That passes. Scored again afterwards, with each polar cell's own permittivity: 20 changes are off by 24%, 26% and 26% of their mean size; the sign is right in 20, 19 and 20 of 20.", "1/ε with doping or alloying, in rutile, perovskites and MgO, where Al in rutile has only a sign, in r²SCAN+rVV10, PBEsol and the LDA: 7 changes are off by 132%, 122% and 136% of their mean size (mark 50%); the sign is right in 8, 5 and 7 of 10 (mark 80%). That misses. Scored again afterwards, with each polar cell's own permittivity: 7 changes are off by 62%, 72% and 63% of their mean size; the sign is right in 8, 6 and 7 of 10.", "Whether a crystal, alloy or strained film is ferroelectric when cold, in r²SCAN+rVV10, PBEsol and the LDA: it's right in 17, 15 and 17 of 19 (mark 80%). That passes.", "SrTiO₃'s permittivity between ±1 MV/cm at room temperature, from a fit that is probably extrapolated, and which of two directions in rutile a field lowers more, in r²SCAN+rVV10, PBEsol and the LDA: 1 value is off by 39%, 54% and 17%, or with signs 39%, 54% and 17% (mark 30%); the sign is right in 1, 1 and 1 of 1 (mark 100%). That misses.", "Undoped oxides' soft modes at room temperature, in r²SCAN+rVV10, PBEsol and the LDA: 11 values are off by a mean 17%, 27% and 15%, or with signs −14%, −27% and −9% (mark 15%). That misses.", "Undoped oxides' lattice constants at room temperature, in r²SCAN+rVV10, PBEsol and the LDA: 12 values are off by a mean 0.2%, 0.3% and 1.2%, or with signs −0.2%, −0.3% and −1.2% (mark 0.5%). That passes.", "Undoped oxides' optical permittivity, which for the first method is PBEsol's on its structure, in r²SCAN+rVV10, PBEsol and the LDA: 7 values are off by a mean 15%, 16% and 15%, or with signs 15%, 16% and 15% (mark 10%). That misses.", "Undoped oxides' gaps, mostly optical ones, in HSE06, the dielectric-dependent hybrid, r²SCAN+rVV10, PBEsol and the LDA: 18 values are off by a mean 8%, 6%, 29%, 42% and 40%, or with signs −2.6%, 3.0%, −29%, −42% and −40% (mark 10%); 11 changes are off by 38%, 20%, 38%, 48% and 43% of their mean size (mark 50%); the sign is right in 10, 11, 10, 9 and 10 of 11 (mark 80%). That passes.", "Undoped SrTiO₃ is slightly ferroelectric here in r²SCAN+rVV10 and PBEsol, but not in the LDA, so a change that undoes this can raise its permittivity. The real crystal isn't polar even when cold, because of its ions' quantum motion, which is left out here.", "A ferroelectric cell's permittivity is that of one frozen domain. So a dopant or strain that makes it more polar can lower it here, and yet raise it at room temperature, by bringing the Curie point nearer. No such permittivity has a check against measurements.", "A finer k-mesh moved a soft mode's force constant by up to 0.1 eV/Å² in rutile, anatase and SrTiO₃, which is about 3% of a permittivity of 100, and 30% of one of 1,000. Equivalent axes can differ by as much. Four cases were repeated whole on finer meshes, which moved their gaps by under 1%.", "In the first 63 repeats in Quantum ESPRESSO, with other potentials, PBEsol's 1/ε differed by a median 3%. Soft crystals differed more: KTaO₃'s permittivity was about 330 here and 2,500 there, and BaO's 109 and 75.", "A doped cell is one arrangement, and not an average over them. So the arrangement, and the cell's shape, can decide the sign of a change, and of a trend with the share.", "The learned potential slightly favours polar forms. Of the first 135 cells that were searched again from another seed, two ended lower, by 1 and 4 meV per formula unit. "], "doubts": ["Some of these results are doubtful; see the notes after them."], "static_permittivity_along_a_b_c": {"r²SCAN+rVV10": [111, 111, 111], "PBEsol": [93.6, 93.6, 93.6], "LDA": [128, 128, 128]}, "mean_static_permittivity": {"r²SCAN+rVV10": 111, "PBEsol": 93.6, "LDA": 128}, "principal_static_permittivities": {"r²SCAN+rVV10": [84.7, 125, 125], "PBEsol": [74.0, 103, 103], "LDA": [117, 133, 133]}, "optical_permittivity_along_a_b_c": {"PBEsol on the r²SCAN+rVV10 structure": [5.81, 5.81, 5.81], "PBEsol": [5.76, 5.76, 5.76], "LDA": [5.91, 5.91, 5.91]}, "along c (the most polarisable axis in PBEsol)": {"static_permittivity's_numerical_range": {"r²SCAN+rVV10": [104, 125], "PBEsol": [87.9, 103], "LDA": [119, 143]}, "permittivity_between_fields_of_±1_MV_per_cm": {"r²SCAN+rVV10": 225, "PBEsol": 241, "LDA": 208}, "polarisation_gained_in_each_field_uC_per_cm2": {"r²SCAN+rVV10": [6.79, 32.78], "PBEsol": [6.23, 36.22], "LDA": [7.48, 29.19]}, "energy_stored_in_each_field_J_per_cm3": {"r²SCAN+rVV10": [3.02, 3.63], "PBEsol": [2.87, 3.2], "LDA": [3.34, 3.46]}}, "soft_mode_along_a_b_c_per_cm": {"r²SCAN+rVV10": [57, 57, 57], "PBEsol": [147, 147, 147], "LDA": [152, 152, 152]}, "its_share_of_the_ions'_permittivity": {"r²SCAN+rVV10": [0.11, 0.11, 0.11], "PBEsol": [0.18, 0.18, 0.18], "LDA": [0.14, 0.14, 0.14]}, "the_cell's_lowest_and_highest_optical_vibration_per_cm": {"PBEsol": [58, 837]}, "gap_eV": {"r²SCAN+rVV10": 2.61, "PBEsol": 2.28, "LDA": 2.16, "HSE06": 3.74, "dielectric-dependent hybrid": 3.77}, "dielectric-dependent_hybrid's_share_of_exact_exchange": 0.172, "space_group": {"r²SCAN+rVV10": "R3, with a polar distortion", "PBEsol": "R3, with a polar distortion", "LDA": "R3, with a polar distortion"}, "a_b_c_A": {"r²SCAN+rVV10": [3.925, 3.925, 3.925], "PBEsol": [3.92, 3.92, 3.92], "LDA": [3.881, 3.881, 3.881]}, "angles_deg": {"r²SCAN+rVV10": [90.1, 89.9, 89.9], "PBEsol": [90.1, 89.9, 89.9], "LDA": [90.2, 89.8, 89.8]}, "volume_per_formula_unit_A3": {"r²SCAN+rVV10": 60.46, "PBEsol": 60.23, "LDA": 58.45}, "mean_polar_shift_of_Ti_along_a_b_c_A": {"r²SCAN+rVV10": [-0.06, 0.06, 0.06], "PBEsol": [-0.07, 0.07, 0.07], "LDA": [-0.05, 0.05, 0.05]}, "polarisation_of_the_ions'_shifts_by_formal_charges_uC_per_cm2": {"r²SCAN+rVV10": 14.1, "PBEsol": 16.9, "LDA": 12.5}, "mean_angle_at_the_anions_that_join_octahedra_deg": {"r²SCAN+rVV10": 168.5, "PBEsol": 166.9, "LDA": 166.9}, "what_explains_them_in_r²SCAN+rVV10": {"by_element": {"Sr": {"mean_bond_A": 2.731, "shortest_bond_A": 2.56, "coordination": 10.9, "largest_shift_A": 0.11, "mean_PBEsol_born_charge_along_a_b_c_e": [2.54, 2.54, 2.54]}, "Ti": {"mean_bond_A": 1.949, "shortest_bond_A": 1.884, "coordination": 5.8, "largest_shift_A": 0.12, "mean_PBEsol_born_charge_along_a_b_c_e": [6.69, 6.69, 6.69]}, "Hf": {"mean_bond_A": 2.045, "shortest_bond_A": 2.035, "coordination": 6.0, "largest_shift_A": 0.03, "mean_PBEsol_born_charge_along_a_b_c_e": [6.51, 6.51, 6.51]}, "O": {"largest_shift_A": 0.28, "mean_PBEsol_born_charge_along_a_b_c_e": [-3.07, -3.07, -3.07]}}, "framework's_bonds": {"ideal": 48, "lost": 0, "new": 0}, "valence_edge": {"over_the_mean_potential_at_the_oxygen_cores_eV": 122.06, "elements'_shares": {"O": 0.98}}, "conduction_edge": {"over_the_mean_potential_at_the_oxygen_cores_eV": 124.67, "elements'_shares": {"Ti": 0.92, "O": 0.05}}}, "changes": {"from": "perovskite SrTiO₃, stress-free", "1000 over the mean static permittivity": {"r²SCAN+rVV10": 7.5, "PBEsol": 7.6, "LDA": 6.3, "methods_agree_on_the_sign": "yes"}, "the permittivity between fields of ±1 MV/cm along the most polarisable axis": {"r²SCAN+rVV10": -14.0, "PBEsol": -26.0, "LDA": 13.0, "methods_agree_on_the_sign": "no"}, "the gap, in eV": {"r²SCAN+rVV10": 0.23, "PBEsol": 0.16, "LDA": 0.18, "HSE06": 0.25, "dielectric-dependent hybrid": 0.35, "methods_agree_on_the_sign": "yes"}}, "r²SCAN+rVV10_structure": {"cell_A": [[7.85, 0.005, 0.005], [0.005, 7.85, -0.005], [0.005, -0.005, 7.85]], "fractional_positions": {"Sr": "0.9937 0.9967 0.0078; 0.9904 0.0005 0.4983; 0.9953 0.5047 0.0047; 0.9922 0.5063 0.4967; 0.4995 0.9983 0.0096; 0.4988 0.0012 0.5012; 0.5033 0.5078 0.0063; 0.5017 0.5096 0.5005", "Ti": "0.2429 0.2576 0.2501; 0.2460 0.7559 0.2578; 0.2424 0.7501 0.7571; 0.7422 0.2540 0.2559; 0.7499 0.2571 0.7576; 0.7464 0.7536 0.2536; 0.7441 0.7578 0.7540", "Hf": "0.2504 0.2496 0.7496", "O": "0.2292 0.2219 0.0064; 0.0023 0.2431 0.2709; 0.2584 0.9955 0.2708; 0.2796 0.2701 0.4900; 0.9936 0.2708 0.7219; 0.2299 0.9900 0.7204; 0.2569 0.7709 0.9977; 0.0011 0.7541 0.2424; 0.2447 0.4977 0.2247; 0.2457 0.7239 0.4956; 0.0023 0.7247 0.7553; 0.2781 0.5064 0.7708; 0.7753 0.2553 0.9977; 0.5044 0.2543 0.2239; 0.7460 0.9975 0.2418; 0.7292 0.2416 0.4955; 0.5100 0.2204 0.7701; 0.7761 0.9956 0.7543; 0.7459 0.7424 0.9989; 0.5025 0.7418 0.2540; 0.7576 0.4989 0.2541; 0.7582 0.7540 0.4975; 0.5045 0.7708 0.7416; 0.7291 0.4977 0.7431"}}, "notes_on_the_results": {"doubts": ["In r²SCAN+rVV10, PBEsol and the LDA a field of 1 MV/cm seems to switch the cell to another polarisation or form, which may even lie slightly lower, so the permittivity between the fields includes that jump, and may not be reversible.", "In r²SCAN+rVV10, PBEsol and the LDA the cell is polar, so its permittivity may be a frozen ferroelectric's, and far from that at room temperature."]}, "run_times": ["a search with the learned potential PET-MAD, 3 runs (20 to 40 atoms): 61 to 236 s each on 16 vCPUs (AMD EPYC).", "PBEsol relaxation in VASP, 3 runs (40 atoms): 222 to 585 s each on 32 vCPUs (AMD EPYC, Intel Xeon).", "PBEsol forces on displaced atoms in VASP, 5 runs (40 atoms): 1,014 to 2,355 s each on 32 vCPUs (AMD EPYC, Intel Xeon).", "r²SCAN+rVV10 relaxation in VASP (40 atoms): 1,155 s on 32 vCPUs (Intel Xeon).", "PBEsol permittivity and Born charges by perturbation theory in VASP, 2 runs (40 atoms): 1,853 to 3,119 s each on 32 vCPUs (AMD EPYC).", "r²SCAN+rVV10 forces on displaced atoms in VASP, 3 runs (40 atoms): 945 to 1,135 s each on 32 vCPUs (AMD EPYC).", "r²SCAN+rVV10 relaxation under constant forces in VASP, 10 runs (40 atoms): 721 to 2,029 s each on 32 vCPUs (AMD EPYC, Intel Xeon).", "r²SCAN+rVV10 levels on a fine mesh in VASP (40 atoms): 874 s on 32 vCPUs (AMD EPYC).", "PBEsol relaxation under constant forces in VASP, 3 runs (40 atoms): 415 to 1,292 s each on 32 vCPUs (AMD EPYC, Intel Xeon).", "PBEsol levels on a fine mesh in VASP, 2 runs (40 atoms): 764 to 779 s each on 32 vCPUs (AMD EPYC).", "LDA relaxation in VASP (40 atoms): 299 s on 32 vCPUs (Intel Xeon).", "LDA forces on displaced atoms in VASP, 2 runs (40 atoms): 251 to 1,392 s each on 32 vCPUs (AMD EPYC, Intel Xeon).", "LDA permittivity and Born charges by perturbation theory in VASP (40 atoms): 1,313 s on 32 vCPUs (Intel Xeon).", "LDA relaxation under constant forces in VASP, 2 runs (40 atoms): 407 to 1,082 s each on 32 vCPUs (AMD EPYC, Intel Xeon).", "LDA levels on a fine mesh in VASP (40 atoms): 365 s on 32 vCPUs (Intel Xeon).", "HSE06 single point in VASP, 3 runs (20 to 40 atoms): 371 to 1,230 s each on 32 vCPUs (AMD EPYC).", "dielectric-dependent hybrid single point in VASP (40 atoms): 1,461 s on 32 vCPUs (AMD EPYC).", "PBEsol relaxation in VASP, 4 runs (20 atoms): 121 to 316 s each on 16 vCPUs (AMD EPYC, Intel Xeon).", "PBEsol forces on displaced atoms in VASP, 4 runs (20 atoms): 451 to 1,289 s each on 16 vCPUs (AMD EPYC, Intel Xeon).", "r²SCAN+rVV10 relaxation in VASP, 3 runs (20 atoms): 293 to 1,237 s each on 16 vCPUs (AMD EPYC).", "PBEsol permittivity and Born charges by perturbation theory in VASP, 2 runs (20 atoms): 544 to 1,308 s each on 16 vCPUs (AMD EPYC).", "r²SCAN+rVV10 forces on displaced atoms in VASP, 5 runs (20 atoms): 593 to 840 s each on 16 vCPUs (AMD EPYC).", "LDA relaxation in VASP, 2 runs (20 atoms): 301 to 856 s each on 16 vCPUs (AMD EPYC).", "LDA forces on displaced atoms in VASP, 5 runs (20 atoms): 120 to 584 s each on 16 vCPUs (AMD EPYC).", "PBEsol levels on a fine mesh in VASP, 2 runs (20 atoms): 176 to 229 s each on 16 vCPUs (AMD EPYC)."]}